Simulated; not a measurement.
{"formula": "Ni(NH3)4(SCN)2", "space_group": "C2/m", "property": "magnetic ground state among collinear orders", "method": {"name": "r²SCAN+rVV10", "program": "dft", "known_error": "On insulators without a U in our tests, it told rightly whether a magnet has a net moment or is an antiferromagnet in 124 of 135, missed measured ordered moments by 0.4 μB on average, and gave an order to 9 of 22 that really have none. Its competing phases and elements may have used any of our builds. Put on one zero, their energies agreed within 0.13 meV per atom in nine of ten, but about one magnetic run in fifty ended in another state."}, "notes": ["The moments are spins alone, and a site's is that within a sphere whose radius is about 0.4 of its atom's shortest bond.", "Without a U, the gap in r²SCAN+rVV10 of a compound with moments on an open d shell can be several times too narrow."], "caution": "Some of these results are doubtful; see the notes after them.", "values": {"magnetic_order": "ferromagnetic", "kind_of_order_is_decided_in_this_method": false, "net_moment_μB_per_formula_unit": 2.0, "magnetisation_T": 0.097, "site_moments_μB": {"Ni": 1.64}}, "structure": {"cell": {"a": 11.022, "b": 7.87, "c": 5.663, "beta": 102.15}, "sites": [["Ni", "2a", 0, 0, 0], ["C", "4i", 0.2361, 0, 0.4422], ["N", "4i", 0.1466, 0, 0.288], ["N", "8j", 0.09, 0.1952, 0.8451], ["H", "8j", 0.0304, 0.2627, 0.7175], ["H", "8j", 0.1276, 0.279, 0.9776], ["H", "8j", 0.1606, 0.155, 0.7685], ["S", "4i", 0.3577, 0, 0.6645]], "relaxed_in": "r²SCAN+rVV10", "starting_structure": "a measured one from the Crystallography Open Database"}, "ground_state": {"method": "r²SCAN+rVV10", "program": "dft", "energy_above_hull_meV_per_atom": 48}, "notes_on_the_results": {"notes": ["The lowest orders that were compared lie within 1 meV per magnetic atom of each other, so in this method the crystal would order only below about 10 K, if at all, unless other pairs of spins couple more strongly.", "The magnetic order is undecided, since the lowest states are too close to rank with confidence. One of them has opposed spins and no net moment, and the values are for another.", "This is the lowest state found from seven collinear starts. With the full k-points, and relaxed only where that promised a gain, the best other state, in which the share of Ni–Ni pairs that are opposed is none at 5.66 Å and half at 6.77 Å, lies within 0.1 meV per Ni of it. The gap depends on the order: in r²SCAN+rVV10 and on the same k-points, another state, with opposed spins and no net moment, has a gap that is 0.07 eV wider."]}}